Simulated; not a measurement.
{"formula": "Dy2OS2", "space_group": "P2_1/c", "property": "point defect", "of": {"defect": "interstitial Dy"}, "method": {"name": "r²SCAN supercell at one k-point, searched from several starting structures in PBEsol, corrected for its size, and set against HSE06's band edges, with the 4f electrons of Dy held in the core, as many as Dy³⁺ has", "program": "VASP 6.6.1, with our DFT code for the band edges and the permittivity, and pydefect 0.10.1 for the correction", "known_error": "This sort of defect wasn't checked systematically, but donors' levels deeper than 0.1 eV were 0.4 eV from measured ones on average, and anion vacancies' 0.6 eV; any level at which the 4f shell of Dy gains or loses an electron is missing, and so is any charge that needs one; formation energies were 0.5 eV off for Schottky and Frenkel pairs, nearly all in halides, and a like calculation of neutral oxygen vacancies was 0.8 eV off."}, "notes": ["Charges from +3 to −1 were calculated, in a supercell of 60 atoms whose images lie 9.7 Å apart. There, at one mean-value k-point, away from Γ, VASP relaxed 17 defect structures with PBEsol, and then, with r²SCAN, the best at each charge that the defect held. A relaxation stops, often at its first step in the second functional, once it is predicted to gain under 4 meV more in the first or 8 meV in the second, and that gain is counted. One that runs out of steps may have up to 50 meV left. The size correction (after Kumagai and Oba) uses a static permittivity of 15.8 to 16.8 by axis.", "Aligned by the mean electrostatic potential, HSE06's valence-band top lies 0.41 eV below r²SCAN's, and its conduction-band bottom 0.18 eV above r²SCAN's, whose gap is 2.96 eV with the supercell's settings. The 4f electrons of Dy are held in the core, so any band edge, level or trapping that they would bring is left out. Unless it is said below, a deep level stays put while those edges move, so its depth changes by that edge's shift.", "The remaining notes are on the crystal's structure and ground state.", "Dy is calculated as trivalent, with its 4f electrons held in the core, so their moment and levels are left out. Its PAW file is pslibrary's, regenerated with an added f projector that was set by agreement with VASP.", "The gap in r²SCAN is usually too narrow, but the 4f levels that are left out, above all Pr's and Tb's, can really lie inside a wide gap, and make the real one narrower still."], "values": {"host_band_gap_eV": 3.54, "stable_charges": [3, 2, 0], "further_charges_may_be_stable": true, "transition_levels": [{"charges": "+3/+2", "above_valence_band_eV": 2.17, "below_conduction_band_eV": 1.37}, {"charges": "+2/0", "above_valence_band_eV": 2.53, "below_conduction_band_eV": 1.02}], "formation_energy_with_fermi_level_at_valence_band_top_eV": {"+3": -0.8, "+2": 1.37, "+1": 3.92, "0": 6.43, "-1": 10.02}, "formation_energy_with_fermi_level_in_mid_gap_eV": 4.51, "growth_for_these_energies": {"favours_the_defect": "most", "chemical_potentials_from_elements_at_0_K_eV": {"Dy": -2.09}, "in_equilibrium_with": ["the phases into which the crystal would decompose, in its place", "solid Dy₂S₃ (structure by analogy)", "solid Dy₅S₇ from the Materials Project"]}, "opposite_growth": {"chemical_potentials_from_elements_at_0_K_eV": {"Dy": -5.96}, "in_equilibrium_with": ["the phases into which the crystal would decompose, in its place", "solid Dy₂S₃ (structure by analogy)", "solid Dy₆S₁₁ (structure by analogy)"], "adds_to_formation_energy_eV": 3.87}, "unpaired_electrons_outside_4f_shells": {"+3": 0, "+2": 1, "0": null}, "capture_of_a_carrier": {"charge_before": 2, "captures": "hole", "zero_phonon_line_eV": 2.17, "relaxation_energy_eV": 0.39, "mean_phonon_energy_meV": 31, "huang_rhys_factor": 12.6, "classical_barrier_to_nonradiative_capture_eV": 2.02, "emission_peak_if_radiative_eV": 1.78, "emission_width_at_300_K_eV": 0.36}}, "structure": {"cell": {"a": 8.256, "b": 6.879, "c": 6.849, "beta": 99.44}, "sites": [["Dy", "4e", 0.0763, 0.1434, 0.3218], ["Dy", "4e", 0.3613, 0.5539, 0.2497], ["O", "4e", 0.1166, 0.0871, 0.6498], ["S", "4e", 0.1801, 0.6344, 0.5754], ["S", "4e", 0.4236, 0.2229, 0.4697]], "relaxed_in": "r²SCAN", "starting_structure": "a measured one from the Crystallography Open Database"}, "ground_state": {"method": "r²SCAN", "program": "our DFT code", "energy_above_hull_meV_per_atom": 9, "magnetic_order_without_4f_moments": "none"}, "notes_on_the_results": {"notes": ["The level (+2/0) takes more than one electron at once, but there the charge +1 lies 0.02 eV higher, so near that a negative U isn't shown. No negative state was found to be stable in the gap (though the crossing (0/−1) lies only 0.05 eV inside the conduction band).", "At a charge of +3, it has 1 O at 2.26 Å and 4 S at 2.51 to 2.63 Å, and one Dy atom has moved 0.8 Å away from it. At a charge of +2, with one unpaired electron and 68% of the atoms' spin on two Dy, it has 1 O at 2.29 Å and 4 S at 2.56 to 2.70 Å, and one Dy atom has moved 0.8 Å away from it. At a charge of 0, with three unpaired electrons and 40% of the atoms' spin on one Dy, it has 5 S at 2.53 to 3.00 Å and 2 Dy at 3.00 to 3.04 Å, and one S atom has moved 1.0 Å away from it.", "At a charge of −1 it or the atoms near it can rearrange, but the best such structure that was found misses being stable by 0.05 eV where it comes nearest: it has 5 S at 2.59 to 3.05 Å, 2 Dy at 2.74 to 3.11 Å and 1 O at 2.86 Å, and one S atom has moved 0.8 Å away from it.", "These energies put the crystal 9 meV per atom above its competing phases of other formulas, which is within the functional's error, so it is taken as level with them, which narrows the chemical potentials' range or fixes them. From its element at 0 K, whatever else that would form, it costs 2.09 eV less.", "At a charge of +2 the defect can capture a hole from the valence-band top, which frees 2.17 eV. The atoms then move, by 4.6 amu^½ Å in mass-weighted distance, and give 0.39 eV to phonons, so the emission peaks at 1.78 eV. Of that relaxation, 0.15 eV is the correction for the cell's size, mostly for the ions' polarisation beyond it. The motion and its forces are only those within the cell. By the forces that set off that motion, the phonons' mean energy is 31 meV, and so the Huang–Rhys factor is 13. That makes the band 0.26 eV wide at half its height in the cold, and 0.36 eV at 300 K. The two states' parabolas cross 2.0 eV up, which is the classical barrier to capture without light. Any error in HSE06's gap passes into these energies. Stiff modes rule the phonons' mean energy, so the Huang–Rhys factor is a lower bound. This isn't the light of a transition within Dy's own d or f shells, which wasn't calculated. In our tests in GaN, this method's emission peaks were 0.15 to 0.9 eV too low.", "The spin isn't settled, since with one unpaired electron the charge of 0 lies only about 0.04 eV higher than with three.", "O₂ is taken as no richer than at 1000 K and 1 bar, and all else is at 0 K. With the Fermi level less than 0.27 eV above the valence-band top its energy is below zero, so it would form until it had pushed the Fermi level back.", "Each charge's spin was chosen at a k-point that splits degenerate levels, and in PBEsol unless another came close there, so a higher one may be the true one. Only its likeliest places were calculated, so a lower one may have been missed. Only the nearest neighbours are listed, so longer bonds may be left out. HSE06 often makes so wide a gap too narrow, by a few tenths of an eV or, in the widest, by over 2 eV, so levels may lie further from one edge or both than is given, and one just inside the true gap may be missed. The edges' error also passes into the formation energies of charged states, and of those with a shallow or localised carrier."]}, "run_times": {"this_property": ["Our DFT code, r²SCAN single point (20 atoms, 30 k-points): 12 s on 4 vCPUs (AMD EPYC).", "Our DFT code, HSE06 single point with band energies (20 atoms, 30 k-points, bands at 1 k-point): 2.5 min on 16 vCPUs (AMD EPYC).", "Our DFT code, r²SCAN single point with band energies (20 atoms, 54 k-points, bands at 4 k-points): 19 s on 4 vCPUs (AMD EPYC).", "Our DFT code, r²SCAN DFPT Γ-point phonons, permittivity and Born charges with their ground state (20 atoms, 30 k-points, 288-point k-mesh for the field's response in a reduced basis): 11 min on 16 vCPUs (AMD EPYC).", "pydefect, finite-size charge corrections, 20 runs: 2 to 3 s each on 4 vCPUs, summing to 52 s.", "Its runs, timed or not, include those on the perfect crystal, and any on an element, but not those behind its hull of competing phases."]}}